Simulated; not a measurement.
{"formula": "LiVI4", "space_group": "P-1", "property": "magnetic ground state among collinear orders", "method": {"name": "r²SCAN+U+rVV10 (U = 1 eV on V)", "program": "dft", "known_error": "On oxides and halides with a U in our tests, it told rightly whether a magnet has a net moment or is an antiferromagnet in 158 of 184, missed measured ordered moments by 0.3 μB on average, and gave an order to 10 of 11 that really have none. Its competing phases and elements may have used any of our builds. Put on one zero, their energies agreed within 0.13 meV per atom in nine of ten, but about one magnetic run in fifty ended in another state."}, "notes": ["The moments are spins alone, and a site's is that within a sphere whose radius is about 0.4 of its atom's shortest bond.", "A label such as I1 counts that element's sites, in the structure's order.", "The values with spin–orbit coupling rest on a further run, with no atom moved and the spins started along c. All the others leave it out.", "In our tests on five chlorides and bromides, the gap in r²SCAN with a U was up to 1.5 eV too narrow.", "With spin–orbit coupling a gap in r²SCAN+U+rVV10 is usually too narrow, so it needn't be nearer the real one than the gap without.", "With a U, an order of the d orbitals can distort a crystal far more than it really does."], "caution": "Some of these results are doubtful; see the notes after them.", "values": {"magnetic_order": "ferromagnetic", "kind_of_order_is_decided_in_this_method": false, "net_moment_μB_per_formula_unit": 2.0, "magnetisation_T": 0.12, "site_moments_μB": {"V": 2.05, "I1": -0.05, "I2": -0.05}, "with_spin_orbit": {"sizes_of_spin_moments_μB": {"V": 2.06}, "net_spin_moment_μB_per_formula_unit": 2.01}, "without_it_on_the_same_k_points": {"sizes_of_spin_moments_μB": {"V": 2.05}, "net_spin_moment_μB_per_formula_unit": 2.0}, "list_of_orders": [{"order": "parallel spins", "energy_meV_per_magnetic_atom": 0}, {"order": "spins opposed in none of the V–V pairs at 4.06 Å, all at 6.68 Å and none at 7.09 Å", "energy_meV_per_magnetic_atom": 0.6}, {"order": "spins opposed in none of the V–V pairs at 4.06 Å, none at 6.68 Å and all at 7.09 Å", "energy_meV_per_magnetic_atom": 1.1}, {"order": "spins opposed in none of the V–V pairs at 4.06 Å, all at 6.68 Å and all at 7.09 Å", "energy_meV_per_magnetic_atom": 2.2}, {"order": "spins opposed in all of the V–V pairs at 4.06 Å, none at 6.68 Å and none at 7.09 Å", "energy_meV_per_magnetic_atom": 18.5}]}, "structure": {"cell": {"a": 4.059, "b": 6.681, "c": 7.088, "alpha": 89.21, "beta": 89.88, "gamma": 89.1}, "sites": [["Li", "1a", 0, 0, 0], ["V", "1f", 0.5, 0, 0.5], ["I", "2i", 0.0008, 0.2388, 0.6546], ["I", "2i", 0.4902, 0.2429, 0.183]], "relaxed_in": "r²SCAN+U+rVV10 (U = 1 eV on V)", "starting_structure": "a calculated one from the Alexandria database"}, "ground_state": {"method": "r²SCAN+U+rVV10", "program": "dft", "energy_above_hull_meV_per_atom": 9}, "notes_on_the_results": {"notes": ["By their coarse meshes of k-points, the list's energies can be several meV off.", "The crystal's relaxation began in space group P2/m with 6 atoms in the primitive cell, and didn't keep that symmetry.", "The magnetic order is undecided, since the lowest states are too close to rank with confidence. One of them has opposed spins and no net moment, and the values are for another.", "This is the lowest state found from 14 collinear starts. The list's distances and energies, per V, are from rougher runs with fewer k-points, on the structure relaxed from parallel spins. With the full k-points, and relaxed only where that promised a gain, the best other state lies 0.6 meV per V higher. The gap depends on the order: in r²SCAN+U+rVV10 and on the same k-points, another state, with opposed spins and no net moment, has a gap that is 0.07 eV wider. In the rougher runs, an opposed order at +2.2 meV per V has a gap in r²SCAN+U+rVV10 that is 0.12 eV wider than parallel spins'. The list leaves out further states, from +8.2 up.", "The electrons with a U may settle in several states, and this is the lowest that a search found in this cell. The orbitals with a U have less symmetry than the starting structure, and the atoms were free to follow."]}}